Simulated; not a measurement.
{"formula": "Cs3Sr(BO3)2", "space_group": "P-3m1", "property": "relaxed structure and formation energy", "method": {"name": "r²SCAN", "program": "dft", "known_error": "On oxides and halides in our tests, it missed measured formation enthalpies by 0.07 eV per atom and volumes by 1% on average. Its competing phases and elements may have used any of our builds. Put on one zero, their energies agreed within 0.13 meV per atom in nine of ten, but about one magnetic run in fifty ended in another state."}, "notes": ["A learned potential took the relaxation's first steps, and DFT finished it. No distortion of lower symmetry was looked for, except any that an order of spins or orbitals brings, so the crystal may be unstable against one.", "The hull is built from a list of measured and predicted phases of these elements, in the same method. Most of those were relaxed by a learned potential and then loosely by DFT, which in a few left the potential's cell as it was.", "The states at the Fermi level are averaged over about 0.1 eV.", "A label such as Cs1 counts that element's sites, in the structure's order.", "The formation energy is relative to bcc Cs, fcc Sr (ferromagnetic in r²SCAN, unlike the real metal; the moments lower that metal by about 8 meV per Sr atom), α-rhombohedral B and O₂ molecules.", "Our list of phases has no other structure of this formula, so none was compared.", "r²SCAN can give a metal moments that are too large, or that the real one lacks, and can choose the wrong order."], "caution": "Some of these results are doubtful; see the notes after them.", "structure": {"cell": {"a": 6.01, "c": 7.444}, "sites": [["Cs", "1a", 0, 0, 0], ["Cs", "2d", "1/3", "2/3", 0.2594], ["Sr", "1b", 0, 0, 0.5], ["B", "2d", "1/3", "2/3", 0.6955], ["O", "6i", 0.2009, 0.7991, 0.694]], "relaxed_in": "r²SCAN", "before_relaxation": {"source": "a calculated one from the Alexandria database", "space_group": "P-3m1", "cell": {"a": 6.057, "c": 7.636}, "sites": [["Cs", "1a", 0, 0, 0], ["Cs", "2d", "1/3", "2/3", 0.265], ["Sr", "1b", 0, 0, 0.5], ["B", "2d", "1/3", "2/3", 0.6952], ["O", "6i", 0.2008, 0.7992, 0.6938]]}}, "values": {"formation_energy_eV_per_atom": -2.328, "energy_above_hull_meV_per_atom": 42, "cohesive_energy_eV_per_atom": 5.1, "band_gap_eV": 0.0, "states_at_fermi_level_per_eV_per_atom": 0.5, "unenhanced_sommerfeld_coefficient_mJ_per_K2_per_mol_of_atoms": 1.17, "density_g_per_cm3": 4.31, "volume_Å3_per_atom": 19.41, "magnetic_order": "ferromagnetic", "kind_of_order_is_decided_in_this_method": false, "net_moment_μB_per_formula_unit": 1.0, "dimensions_of_bonding": 3, "is_polar": false, "nearest_neighbours_Å": {"B–O": 1.38, "Sr–O": 2.54, "Cs–O": 3.05}, "neighbours": {"Cs1": "6 O at 3.09 Å", "Cs2": "9 O (6 at 3.05 and 3 at 3.52 Å)", "Sr": "6 O at 2.54 Å [SrO₆ octahedron]", "B": "3 O at 1.38 Å", "O": "1 B at 1.38 Å, 1 Sr at 2.54 Å and 4 Cs (2 at 3.05, 1 at 3.09 and 1 at 3.52 Å)"}, "shortest_distances_of_other_pairs_Å": {"Cs–B": 3.25, "Cs–Sr": 3.72, "Cs–Cs": 3.97}, "lowest_mixture_of_other_formulas": [{"formula": "CsSr4(BO3)3", "space_group": "Ama2", "share_of_atoms": 0.354, "formation_energy_eV_per_atom": -2.973, "structure_is_by_analogy": true}, {"formula": "Cs3BO3", "space_group": "Cmcm", "share_of_atoms": 0.34, "formation_energy_eV_per_atom": -2.049, "structure_is_from": "our own calculations"}, {"formula": "CsBO2", "space_group": "R-3c", "share_of_atoms": 0.222, "formation_energy_eV_per_atom": -2.429, "structure_is_from": "the Materials Project"}, {"formula": "CsO2", "space_group": "C2/c", "share_of_atoms": 0.083, "formation_energy_eV_per_atom": -0.957, "structure_is_from": "our own calculations"}], "energy_above_that_mixture_meV_per_atom": 42}, "notes_on_the_results": {"notes": ["Through its 6 O, Sr shares corners with 6 B. Through its 3 O, B shares corners with 3 Sr. That count leaves out Cs.", "The magnetic order is undecided, since a rougher run with opposed spins, which are slight within the atomic spheres, ended near or below parallel spins and wasn't followed up.", "Its Fermi level lies about 0.1 eV above a gap of about 0.4 eV, with 1 electron between them for every 12 atoms, and about 0.2 eV below a gap of about 3.3 eV, with 1 hole between them for every 12 atoms. The crystal's carriers and moments are those of holes in its anions' p bands. A functional without exact exchange spreads such holes too far, and so can a hybrid on the same symmetric structure. A real crystal would probably trap them, on single anions or in bonds between two, and not be a magnetic metal."]}, "run_times": {"relaxation_and_ground_state": ["The learned potential PET-MAD, first guess at the structure, which DFT may not use (12 atoms): 12 s on 4 vCPUs (Intel Xeon).", "r²SCAN single point, 9 runs (12 atoms): from 4 s (36 k-points, spin-polarised) to 18 s (100 k-points, spin-polarised, light settings) on 4 vCPUs, summing to 86 s.", "r²SCAN single point, 3 runs (spin-polarised): from 10 s (24 atoms, 50 k-points, light settings) to 15 s (24 atoms, 72 k-points, light settings) on 16 vCPUs (Intel Xeon), summing to 36 s.", "r²SCAN relaxation (12 atoms, 240 k-points, spin-polarised, 5 steps): 7 s on 16 vCPUs (AMD EPYC).", "r²SCAN single point with band energies, 2 runs (12 atoms, 448 k-points, spin-polarised): 15 s (bands at 13 k-points) and 29 s (bands at 117 k-points) on 16 vCPUs (Intel Xeon).", "Together these used 30 vCPU-minutes."]}}